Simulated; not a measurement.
{"formula": "MnSc2Se4", "space_group": "Fd-3m", "property": "refractive index and optical absorption", "method": {"name": "r²SCAN by independent particles, moved to HSE06's gap, without excitons, local fields, phonons or spin–orbit coupling", "program": "dft", "known_error": "We have no test on magnets, and in our tests on 54 other crystals with direct gaps over 1.2 eV, it missed the refractive index measured below the gap by 3% on average."}, "notes": ["In a magnet one shift for all transitions is crude, and those within an ion's own shell, which colour many such crystals, are missing. Its magnetic order, with its orbitals, has less symmetry than the given structure, and so adds to any difference between polarisations. Domains, or warmth, would average that part out.", "The onsets share the error of HSE06's gap. In our tests on eight chalcogenides of divalent manganese, HSE06 missed the measured gap by 0.3 eV on average, and was about 1 eV too narrow in the one oxide.", "The remaining notes are on the crystal's structure and ground state.", "r²SCAN can choose the wrong magnetic order, or give one to a crystal that really has none."], "caution": "Some of these results are doubtful; see the notes after them.", "values": {"refractive_index_at_long_wavelengths": 2.65, "electronic_permittivity": 7.03, "refractive_index_at_589_nm": 2.97, "abbe_number": null, "onset_of_direct_absorption_at_1_per_μm_eV": 2.51, "onset_above_band_gap_eV": 0.62, "onset_of_direct_absorption_at_10_per_μm_eV": 2.95, "direct_absorption_at_589_nm_per_μm": 0.41, "efficiency_of_an_ideal_solar_cell_0.5_μm_thick_by_direct_absorption_percent": 13.7}, "structure": {"origin_choice": 2, "cell": {"a": 11.119}, "sites": [["Mn", "8a", 0.125, 0.125, 0.125], ["Sc", "16d", 0.5, 0.5, 0.5], ["Se", "32e", 0.2565, 0.2565, 0.2565]], "relaxed_in": "r²SCAN", "starting_structure": "a calculated one from the Materials Project"}, "ground_state": {"method": "r²SCAN", "program": "dft", "energy_above_hull_meV_per_atom": 0, "magnetic_order": "antiferromagnetic"}, "notes_on_the_results": {"notes": ["Every transition is moved up by 0.59 eV, which makes the least direct gap 1.89 eV, as in HSE06. That is also its band gap.", "The transition across r²SCAN's least direct gap is weak: its Kane energy 2|p|²/m is 0.14 eV, as a mean over polarisations. That is summed over the 2 transitions within about 0.03 eV of the lowest. The first transition at that point whose mean Kane energy is 1 eV or more lies 1.00 eV higher.", "Direct absorption that is under 1 per μm, but can still matter in a thick piece, begins at the least direct gap of 1.89 eV.", "Some polarisation reaches 1 per μm at 2.15 eV, and at 2.57 eV all of them do, a spread of 0.41 eV.", "Up to 9 eV, the mean ε₂, smoothed, has peaks of 11 at 3.4 eV and 9.8 at 5.7 eV.", "Light of 589 nm lies above the direct gap, so the index there is the real part of a complex one, which we haven't tested and which can change fast with the wavelength. The mean index rises by 0.3215 from 656 to 486 nm, for an Abbe number of 6.1, which doesn't count, since the crystal absorbs at or near those wavelengths.", "Sunlight (AM1.5G) offers 17.2 mA/cm² above the band gap of 1.89 eV, of which a film 500 nm thick on a mirror, with no reflection at its front, absorbs 9.4. With only the radiative loss of a perfect absorber with that gap, a film's efficiency would be 13.7%.", "The order of its spins splits polarisations that the given structure makes alike, so the spread of the onsets is unsure, and the birefringence may owe something to that order.", "The remaining notes are on the crystal's structure and ground state.", "Without a U, the gap in r²SCAN of a compound with moments on an open d shell can be several times too narrow."]}, "run_times": {"this_property": ["HSE06 single point (28 atoms, 18 k-points, spin-polarised): 5.9 min on 32 vCPUs (AMD EPYC).", "r²SCAN single point with independent-particle optics, 2 runs (28 atoms, 64 k-points, spin-polarised): 41 s (1 k-point for the optics, 102 empty bands) and 54 min (185 empty bands) on 16 vCPUs (AMD EPYC).", "Together these used 18 vCPU-hours."]}}